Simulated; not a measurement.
{"step": "Si2Cl6* → 2 SiCl3*", "covered_by": "(Cp)*, 5 in the cell, or 3.4 a nm²", "abbreviations": {"Cp": "cyclopentadienyl, C5H5"}, "face": "CoSi₂(111)", "about": "Part of a network of reactions for the thermal atomic layer deposition of CoSi2 on itself. The slab was cut from the crystal at rev-vdW-DF2's lattice (a = 5.349 Å), and is 10.7 Å thick, with its lowest 50% of atoms held and Si outermost. In rev-vdW-DF2 it had the lowest surface energy of 18 endings of 9 low-index faces that aren't polar, each in its smallest cell, at chemical potentials midway between those of the film's equilibria with its two neighbouring solids. In rev-vdW-DF2's tests of this slab with Cl, CO and an adatom, a finer k-mesh than the energies' moved an energy of adsorption by up to 0.02 eV (1.6%), a wider cell (where the site was the same) by 0.01 eV (1.2%), and more held layers by 0.09 eV (7.5%), where the percentages are of those energies' mean size.", "method": "Plane-wave PAW DFT in our DFT code. rev-vdW-DF2 made the structures and vibrations, from starts that learned potentials proposed, and r²SCAN+rVV10, optB88-vdW and RPBE are single points on those structures. optB88-vdW is close kin to rev-vdW-DF2, so their agreement shows little. RPBE has no dispersion, so it binds large fragments too weakly, to the slab and to each other. A star marks what is adsorbed. Energies are electronic, with no zero-point energy unless they say so. PET-MAD ran with D3 dispersion. The slab is Co48Si96, with its lowest 72 atoms held, in a cell of 1.49 nm² by 30 Å, with a dipole correction. Its k-mesh is 2×2 shifted for structures and 3×3 shifted for energies, which are extrapolated from a Gaussian smearing of 0.2 eV. Each energy had a search for lower electronic states. rev-vdW-DF2's also tested for a magnet, and the other methods have spin only where it found one. In a bond or a structure the slab's atoms are marked (s) and the layer's (l), and z is from the slab's highest atom under the layer alone. Atoms count as bonded within 1.22 times the sum of their covalent radii plus 0.1 Å, and hollows of different stacking aren't told apart. Wavenumbers are with the slab held still, so by the reduced mass the stretch of a bond to one of its atoms is too low, by up to about half where that atom is much the lighter. The layer is held still too, so the stretch of a heavy atom's bond to one of its light atoms can be several times too low. The layer's copies are spectators, and whatever the equation names is added to them. Every structure has that same count, which stay whole on the slab but are arranged anew, and its energy is taken against the layer alone, as its own search arranged it, which needn't be the lowest way. What is added can squeeze the spectators into the rest of a small cell, which can cost more than on a wide face at this coverage. Only a metal atom that is added, bare or in a complex, may bond to spectators, and not if one of its ligands is their like. Any other bond to one counts as another species, and so as another step. Whether such a layer would form, or last at a process's temperature, isn't tested here. Each reactant and product is at its lowest found, in a cell of its own with the whole layer. But Si2Cl6* was sought by landing the free molecule, so a lower form may lie behind a barrier. A path may pass through such a form, and the values still count from the given one.", "the_layer_alone_in_rev-vdW-DF2": {"copies_by_their_bonds": {"C to 1 Si": 2, "C to 1 Co (×2); C to 1 Si": 2, "C to 1 Si (×3)": 1}}, "search": "The learned potential PET-MAD began 36 scans and 80 guesses with the bonds half made, tried tops in 80 further arrangements of the spectators, and refined the lowest. DFT tried 2 of its lowest paths, and a lower one may exist. Moves between sites, of the spectators too, are taken to be faster than the step.", "known_errors": ["Against 15 barriers of small molecules on Ru, Rh, Ir and NiAl, derived from measurements (three are those of functionals that match molecular beams, one of them RPBE), the mean absolute error was 0.41 eV (46% of the mean size) in rev-vdW-DF2, 0.50 (55%) in r²SCAN+rVV10, 0.35 (39%) in optB88-vdW and 0.16 (18%) in RPBE. On average rev-vdW-DF2 put the 7 from the gas 0.56 eV (77%) too low, the 5 splittings on the surface 0.29 eV (31%) too low and the 3 recombinations 0.28 eV (22%) too high. In rev-vdW-DF2, 29 differences between them of over 0.2 eV (0.87 on average) were 58% off, and 86% had the right sign. So rev-vdW-DF2 missed our pass mark (0.2 eV and 25%, with differences under 50% off and 85% right in sign). RPBE met it. Trends between faces are barely tested. No measured case had a halogen, a precursor or a large ligand, or was on Mo or a silicide.", "That check is of clean faces. Among spectators only two values were checked, water's binding among O on Ru and CO's barrier to burning among O on Rh (with 0.44 of a layer, against the measured 0.5), and the mean absolute error was 0.18 eV (20% of the mean size) in rev-vdW-DF2, 0.33 (37%) in r²SCAN+rVV10, 0.18 (21%) in optB88-vdW and 0.27 (30%) in RPBE. These are too few for a pass.", "A lower arrangement may exist. A fragment that is no step's reactant has seldom had such a start.", "Of 161 random states and tops on covered faces, a search twice as long from another seed found one lower by over 0.1 eV for 29 (18%), by 1.12 eV at most, and only a higher one for 25. It found one for 1 of the 2 that had none.", "In 14 random cases with no spin in the narrower cells, VASP's r²SCAN+rVV10 gave the saddles' heights over their two ends within 0.008 eV of this program's on average (1.0% of their mean size), and 0.04 eV at worst."], "outcome": "The top is a saddle that was converged on DFT's forces, with a negative curvature along its mode. DFT relaxations from its two sides gave the structures before and after it. Those could stop at 0.05 eV/Å, so either may be a shelf and no true minimum. It's the highest point of a path of several stages, not all of which DFT followed.", "top_above_the_reactants_eV": {"covered": {"rev-vdW-DF2": 3.0, "r²SCAN+rVV10": 3.36, "optB88-vdW": 2.98, "RPBE": 4.84, "range": "1.86 eV, 52% of their mean size (0.38 eV without RPBE)"}}, "top_above_the_free_molecule_eV": {"covered": {"rev-vdW-DF2": 2.44, "r²SCAN+rVV10": 2.74, "optB88-vdW": 2.19, "RPBE": 5.42, "range": "3.23 eV, 101% of their mean size (0.55 eV without RPBE)", "signs": "agree"}}, "rates": {"about": "By transition-state theory, at kT/h over the highest in free energy of the top and the two sides, with no tunnelling, diffusion or count of equivalent paths. Where two fragments meet, a constant is per site, and is to be multiplied by both coverages. The adsorbate's atoms vibrate harmonically on a rigid slab, with imaginary modes and those under 50 cm⁻¹ raised to that, which understates the entropy of what is loosely bound. They leave out the layer's own vibrations and the entropy of its arrangements. The products apart have no energy here, so no rise to them is counted.", "°C": [200, 300, 400], "forward": {"rev-vdW-DF2_zero_point_change_to_the_top_eV": -0.05, "rev-vdW-DF2_prefactor_over_the_top_at_300_°C_per_s": "8.0e+11", "log10_rate_constant_per_s": {"rev-vdW-DF2": [-19.5, -14.0, -10.1], "r²SCAN+rVV10": [-23.4, -17.2, -12.8], "optB88-vdW": [-19.3, -13.8, -9.9], "RPBE": [-39.1, -30.2, -23.9], "range": [19.8, 16.4, 14.0], "range_without_RPBE": [4.1, 3.4, 2.9]}}, "from_the_gas": {"about": "Of an ideal gas that is trapped at every collision, and then either leaves or takes this step, on 15 sites a nm². It assumes a free way to where the path begins, which may be a ready hole in the layer, so the real chance may be orders of magnitude lower.", "collisions_per_site_and_s_at_10_Pa": [4900.0, 4500.0, 4100.0], "log10_chance_per_collision_if_the_way_in_is_free": {"rev-vdW-DF2": [-31.4, -26.7, -23.3], "r²SCAN+rVV10": [-34.5, -29.2, -25.5], "optB88-vdW": [-28.7, -24.5, -21.4], "RPBE": [-63.0, -52.8, -45.6], "range": [34.3, 28.3, 24.2], "range_without_RPBE": [5.8, 4.7, 4.1]}}}, "in_rev-vdW-DF2": {"apart": {"Si2Cl6*": "it lies clear of the slab"}, "along_the_path": {"before": {"eV_against_the_top_on_the_structures_mesh": -0.21, "parting_Si2–Si5_Å": 2.46, "bonded": "Si to 1 Si"}, "top": {"eV_against_the_top_on_the_structures_mesh": 0.0, "parting_Si2–Si5_Å": 3.04, "bonded": "Si to 1 Si; Cl to 1 Si"}, "after": {"eV_against_the_top_on_the_structures_mesh": -0.87, "parting_Si2–Si5_Å": 4.61, "bonded": "Si to 1 Si; Cl to 1 Si"}}, "at_the_top": {"bonds_to_the_slab_Å": {"Si2–Si(s)": [2.64], "Cl6–Si(s)": [2.3]}, "own_bonds_Å": {"Cl1–Si2": 2.13, "Si2–Cl3": 2.13, "Si2–Cl4": 2.13, "Si5–Cl6": 2.43, "Si5–Cl7": 2.13, "Si5–Cl8": 2.14}, "bader_charge_e": -1.06, "bader_charges_e": {"Cl1": -0.71, "Si2": 1.77, "Cl3": -0.72, "Cl4": -0.73, "Si5": 1.48, "Cl6": -0.7, "Cl7": -0.72, "Cl8": -0.72}, "work_function_eV": {"the_layer_alone": 4.11, "with_it": 5.08}, "wavenumbers_cm-1": "79i 38 47 57 69 72 81 89 100 117 123 143 161 175 194 213 220 250 265 405 422 435 445 474", "to_the_nearest_spectators_Å": ["Cl4–H(l) 2.19", "Cl6–H(l) 2.28", "Cl6–H(l) 2.31"]}}, "notes": ["Some of the clean face's values are from a cell of another width.", "The clean face's top is no saddle.", "In RPBE the reactant lies above the free molecule at this structure, so barriers and rates from that state mean little there."], "doubts": ["Some of these results are doubtful; see the notes after them."], "notes_on_the_results": {"doubts": ["Past the top one product has yet to bond to the surface. DFT didn't follow the rest of the way, so the barrier may be too low."]}, "run_times": ["a search for a fragment's layers with the learned potential PET-MAD (244 atoms): 6,794 s on 16 vCPUs (AMD EPYC).", "anneals by molecular dynamics, and relaxations with a learned potential, and not DFT (194 atoms): 137 s on one shared H100.", "relaxations with a learned potential, and not DFT (194 atoms): 3 s on one shared H100.", "rev-vdW-DF2 relaxation of a slab in our DFT code, 5 runs (194 atoms): 466 to 783 s each on 16 vCPUs (AMD EPYC, Intel Xeon).", "rev-vdW-DF2 single point on a slab in our DFT code, with a search for lower electronic states, 2 runs (194 atoms): 76 to 832 s each on 16 vCPUs (AMD EPYC).", "a search for a fragment's poses with the learned potential PET-MAD (152 atoms): 1,192 s on 16 vCPUs (Intel Xeon).", "a search for a step's saddles with the learned potential PET-MAD, 2 runs (152 to 202 atoms): 5,110 to 6,451 s each on 16 vCPUs (AMD EPYC).", "a search for a fragment's poses among spectators with the learned potential PET-MAD (202 atoms): 1,663 s on 16 vCPUs (Intel Xeon).", "rev-vdW-DF2 search for a saddle and its ends in our DFT code, with the learned potential PET-MAD choosing the steps (202 atoms): 3,862 s on 16 vCPUs (Intel Xeon).", "r²SCAN+rVV10 single point on a slab in our DFT code, with a search for lower electronic states (194 atoms): 447 s on 16 vCPUs (AMD EPYC).", "optB88-vdW single point on a slab in our DFT code, with a search for lower electronic states (194 atoms): 108 s on 16 vCPUs (AMD EPYC).", "RPBE single point on a slab in our DFT code, with a search for lower electronic states (194 atoms): 113 s on 16 vCPUs (AMD EPYC).", "rev-vdW-DF2 single point on a slab in our DFT code, with a search for lower electronic states (202 atoms): 363 s on 32 vCPUs (AMD EPYC).", "r²SCAN+rVV10 single point on a slab in our DFT code, with a search for lower electronic states (202 atoms): 194 s on 32 vCPUs (AMD EPYC).", "optB88-vdW single point on a slab in our DFT code, with a search for lower electronic states (202 atoms): 64 s on 32 vCPUs (AMD EPYC).", "RPBE single point on a slab in our DFT code, with a search for lower electronic states (202 atoms): 67 s on 32 vCPUs (Intel Xeon).", "rev-vdW-DF2 force constants of an adsorbate by finite differences in our DFT code, 2 runs (202 atoms): 753 to 1,135 s each on 16 vCPUs (AMD EPYC, Intel Xeon)."]}